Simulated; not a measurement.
{"formula": "Mn2Al", "space_group": "I4/mmm", "property": "altermagnetism and spin splitting", "method": {"name": "r²SCAN", "program": "dft", "known_error": "Its classing of a given order agreed with a second analysis for all 137 antiferromagnets in our tests, so it is as sure as the calculated order and structure."}, "notes": ["In the calculated order, spins are opposed in all of the Mn–Mn pairs at 2.63 Å and in none at 2.75 Å. The real crystal's pattern can be another.", "The remaining notes are on the crystal's structure and ground state.", "r²SCAN can give a metal moments that are too large, or that the real one lacks, and can choose the wrong order.", "r²SCAN's large moments on Mn made several metals' volumes over 5% too large in our tests."], "caution": "The crystal's structure or ground state is in some doubt; see the notes after the results.", "values": {"is_altermagnet": false, "largest_spin_moment_within_a_sphere_μB": 3.12}, "structure": {"cell": {"a": 2.751, "c": 10.715}, "sites": [["Mn", "4e", 0, 0, 0.3328], ["Al", "2a", 0, 0, 0]], "relaxed_in": "r²SCAN", "starting_structure": "a calculated one from the Open Quantum Materials Database"}, "ground_state": {"method": "r²SCAN", "program": "dft", "energy_above_hull_meV_per_atom": 38, "magnetic_order": "antiferromagnetic"}, "notes_on_the_results": {"notes": ["It isn't an altermagnet, since an inversion takes one spin's atoms to the other's, which makes the two spins' bands the same at every k-point. None of the orders that were searched is one.", "The remaining notes are on the crystal's structure and ground state.", "The crystal's relaxation moved far from the starting structure."]}}